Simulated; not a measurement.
{"film": "amorphous In–Zn oxide (In:Zn = 2:1)", "defect": "one added H", "method": "Plane-wave PAW DFT in VASP 6.6.1, with the potentials In_d, Ga_d_GW, Zn, O and H, at 450 eV, in a periodic amorphous cell of about 72 metal atoms, made self-consistent at the one k-point (¼, ¼, ¼). Each run begins with a rough one in PBEsol, which in a charged cell gives a BRMIX warning, as it starts from neutral atoms. Every run is a single point at a structure that r²SCAN relaxed in our DFT code, in a cell that a learned potential had quenched. A defect's structure is a minimum from a search about one site. It needn't be the lowest there, nor its charge the stable one. The cell has one defect for about 100 O, and a uniform background cancels any charge. Its O are matched to the perfect film's by the least movement, which also names any vacant site, and a distance from the defect is from the nearest of that site and its H. The O K edge is the absorption of X-rays by one O's 1s electron, in the dipole approximation, as the mean of three polarisations. The cell is made self-consistent, without spin, with a whole 1s electron or half of one taken from that O and from the cell, in the meta-GGA r²SCAN or LAK. With that density held, the empty levels are found at four special k-points. A line's energy is its level, plus the cost in total energy of the whole hole in the same functional, plus one constant for each method, which puts crystalline ZnO's highest peak at 537.6 eV, the median of seven published spectra, which span 1.1 eV. Lines are Gaussians, 1 eV wide at half height, and there are no vibrations or excitations of a second electron. Everything is for 528 to 548 eV. The edge is where the cross-section first reaches 0.25 Mb, the mean energy is weighted by it, and a peak is a maximum that stands out by 3% of the highest. An initial-state shift is the depth of r²SCAN's 1s level with no hole, less the mean in the perfect cell. For that, the levels of the half of the atoms that lie furthest from the defect are aligned with the perfect cell's. The O is the hydroxyl's, or at a vacancy the one within 4 Å whose level the vacancy changes most, up or down. It's compared with the O at the same site of the perfect film. A film's spectrum would be the mean over all its O. The initial-state shifts aren't corrected for the charged defect's periodic images or background. In, Ga and Zn count as bonded to O within 2.65, 2.35 and 2.5 Å, and to H within 2.45, 2.2 and 2.25, and H to O within 1.3. Sites with no such form, which can be most of them, give no value. Two sites that lead to one form count once, and a quantity is over those that have it in all its methods.", "film's_making": "The film is modelled by 8 cubic, periodic and stoichiometric cells of 168 atoms, with no surface and no hydrogen of their own. A learned potential cooled each from a melt, at 30 K/ps from 1,900 to 700 K, at no pressure. Most compositions were cooled more slowly, but those like this one then tend to crystallise. r²SCAN relaxed the cells to zero pressure, though a cube keeps a shear stress of about 1 GPa, and aged them: it put a vacancy (neutral, and +2) or a proton at each O, or a hydride beside each metal atom, relaxed, undid that and relaxed again, and kept any form that was over 0.04 eV lower with no O–O or metal–metal bond. A wider search can still find lower ones. A sputtered or ALD film isn't made so, and its structure may differ.", "known_errors": "At three sites in r²SCAN with a whole hole, a 3×3×3 mesh in place of the four k-points changed the cross-section by 1% on average, and moved the edge and peaks by at most 0.1 eV, though a faint peak can come or go. No larger cell was tried, and no second code has repeated a spectrum.", "lab_check": "Six measured peaks of crystalline β-Ga₂O₃, In₂O₃ and Mg(OH)₂ were compared with our nearest ones. On the scale that we had fixed beforehand, from the highest peaks of ZnO and MgO, r²SCAN's with a whole hole were 1.0 eV off on average, or 30% of the peaks' spacing, which misses our bar of 15%. That matched different peaks of MgO, so after seeing the spectra we set the scale here on ZnO alone. On it the miss is 0.5 eV (15%) with a whole hole in either functional, which is no fresh test. Half a hole does as well on the oxides, but gives no separate first peak in the hydroxide. The heights weren't checked, and we found no measured spectrum of a film like these or of a defect.", "summary_of": "O K edges", "density_g/cm³": 6.48, "cells": 8, "the change from the perfect film in the edge of a hydroxyl's O at charge +1, in eV": {"values": 32, "how_many_of_those_are_of_a_form_that": {"leaves a lasting rearrangement of the film": 10, "lies over another that a wider search found at its site": 4, "relaxes to another structure in HSE06": 2}, "mean": {"r²SCAN, whole hole": 1.84, "r²SCAN, half a hole": 2.04, "LAK, whole hole": 1.93}, "standard_deviation": {"r²SCAN, whole hole": 0.32, "r²SCAN, half a hole": 0.29, "LAK, whole hole": 0.34}, "least": {"r²SCAN, whole hole": 1.01, "r²SCAN, half a hole": 1.21, "LAK, whole hole": 0.86}, "most": {"r²SCAN, whole hole": 2.33, "r²SCAN, half a hole": 2.59, "LAK, whole hole": 2.45}, "mean_by_the_atom's_neighbours,_or_for_a_hydroxyl's_H_by_its_O's": {"In2 (5 values)": {"r²SCAN, whole hole": 1.69, "r²SCAN, half a hole": 1.8, "LAK, whole hole": 1.82}, "In2Zn (10 values)": {"r²SCAN, whole hole": 1.91, "r²SCAN, half a hole": 2.07, "LAK, whole hole": 2.0}, "In3 (10 values)": {"r²SCAN, whole hole": 1.97, "r²SCAN, half a hole": 2.11, "LAK, whole hole": 2.07}, "InZn (3 values)": {"r²SCAN, whole hole": 1.59, "r²SCAN, half a hole": 1.94, "LAK, whole hole": 1.65}, "InZn2 (4 values)": {"r²SCAN, whole hole": 1.76, "r²SCAN, half a hole": 2.13, "LAK, whole hole": 1.8}}}, "the change from the perfect film in the mean energy of a hydroxyl's O at charge +1, in eV": {"values": 32, "how_many_of_those_are_of_a_form_that": {"leaves a lasting rearrangement of the film": 10, "lies over another that a wider search found at its site": 4, "relaxes to another structure in HSE06": 2}, "mean": {"r²SCAN, whole hole": 1.02, "r²SCAN, half a hole": 1.5, "LAK, whole hole": 1.04}, "standard_deviation": {"r²SCAN, whole hole": 0.22, "r²SCAN, half a hole": 0.22, "LAK, whole hole": 0.22}, "least": {"r²SCAN, whole hole": 0.69, "r²SCAN, half a hole": 1.17, "LAK, whole hole": 0.69}, "most": {"r²SCAN, whole hole": 1.6, "r²SCAN, half a hole": 2.11, "LAK, whole hole": 1.65}, "mean_by_the_atom's_neighbours,_or_for_a_hydroxyl's_H_by_its_O's": {"In2 (5 values)": {"r²SCAN, whole hole": 1.0, "r²SCAN, half a hole": 1.48, "LAK, whole hole": 1.03}, "In2Zn (10 values)": {"r²SCAN, whole hole": 1.09, "r²SCAN, half a hole": 1.54, "LAK, whole hole": 1.1}, "In3 (10 values)": {"r²SCAN, whole hole": 0.97, "r²SCAN, half a hole": 1.45, "LAK, whole hole": 0.99}, "InZn (3 values)": {"r²SCAN, whole hole": 1.22, "r²SCAN, half a hole": 1.79, "LAK, whole hole": 1.25}, "InZn2 (4 values)": {"r²SCAN, whole hole": 0.84, "r²SCAN, half a hole": 1.34, "LAK, whole hole": 0.86}}}, "the edge of a hydroxyl's O at charge +1, in eV": {"values": 32, "how_many_of_those_are_of_a_form_that": {"leaves a lasting rearrangement of the film": 10, "lies over another that a wider search found at its site": 4, "relaxes to another structure in HSE06": 2}, "mean": {"r²SCAN, whole hole": 533.25, "r²SCAN, half a hole": 533.28, "LAK, whole hole": 533.3}, "standard_deviation": {"r²SCAN, whole hole": 0.38, "r²SCAN, half a hole": 0.41, "LAK, whole hole": 0.4}, "least": {"r²SCAN, whole hole": 532.39, "r²SCAN, half a hole": 532.27, "LAK, whole hole": 532.43}, "most": {"r²SCAN, whole hole": 533.92, "r²SCAN, half a hole": 534.12, "LAK, whole hole": 534.02}, "mean_by_the_atom's_neighbours,_or_for_a_hydroxyl's_H_by_its_O's": {"In2 (5 values)": {"r²SCAN, whole hole": 532.88, "r²SCAN, half a hole": 532.81, "LAK, whole hole": 532.97}, "In2Zn (10 values)": {"r²SCAN, whole hole": 533.37, "r²SCAN, half a hole": 533.35, "LAK, whole hole": 533.41}, "In3 (10 values)": {"r²SCAN, whole hole": 533.36, "r²SCAN, half a hole": 533.35, "LAK, whole hole": 533.44}, "InZn (3 values)": {"r²SCAN, whole hole": 532.89, "r²SCAN, half a hole": 533.05, "LAK, whole hole": 532.89}, "InZn2 (4 values)": {"r²SCAN, whole hole": 533.42, "r²SCAN, half a hole": 533.65, "LAK, whole hole": 533.43}}}, "the mean energy of a hydroxyl's O at charge +1, in eV": {"values": 32, "how_many_of_those_are_of_a_form_that": {"leaves a lasting rearrangement of the film": 10, "lies over another that a wider search found at its site": 4, "relaxes to another structure in HSE06": 2}, "mean": {"r²SCAN, whole hole": 539.27, "r²SCAN, half a hole": 539.88, "LAK, whole hole": 539.26}, "standard_deviation": {"r²SCAN, whole hole": 0.23, "r²SCAN, half a hole": 0.21, "LAK, whole hole": 0.24}, "least": {"r²SCAN, whole hole": 538.8, "r²SCAN, half a hole": 539.37, "LAK, whole hole": 538.78}, "most": {"r²SCAN, whole hole": 539.7, "r²SCAN, half a hole": 540.28, "LAK, whole hole": 539.69}, "mean_by_the_atom's_neighbours,_or_for_a_hydroxyl's_H_by_its_O's": {"In2 (5 values)": {"r²SCAN, whole hole": 539.32, "r²SCAN, half a hole": 539.92, "LAK, whole hole": 539.34}, "In2Zn (10 values)": {"r²SCAN, whole hole": 539.35, "r²SCAN, half a hole": 539.95, "LAK, whole hole": 539.34}, "In3 (10 values)": {"r²SCAN, whole hole": 539.23, "r²SCAN, half a hole": 539.84, "LAK, whole hole": 539.24}, "InZn (3 values)": {"r²SCAN, whole hole": 539.12, "r²SCAN, half a hole": 539.75, "LAK, whole hole": 539.1}, "InZn2 (4 values)": {"r²SCAN, whole hole": 539.19, "r²SCAN, half a hole": 539.83, "LAK, whole hole": 539.17}}}}